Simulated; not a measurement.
{"formula": "Ba2MgAu3Sn4", "space_group": "P-4m2", "property": "Mössbauer parameters", "of": {"nucleus": "119Sn"}, "method": {"name": "r²SCAN", "program": "dft", "known_error": "In our tests its isomer shifts missed 27 measured ones by 0.12 mm/s on average, and its splittings were typically a quarter off, and too large for tin(II)."}, "notes": ["The parameters are for atoms at rest. Velocities are for the γ ray of 23.87 keV. The splitting has the sign of eQVzz, for the excited level's tabulated quadrupole moment Q of −132 mb (Stone, IAEA, INDC(NDS)-0833, 2021). A site's number counts its element's sites in the structure's order.", "The isomer shift is against CaSnO₃ or SnO₂, from the density at the nucleus by a straight line that is fitted to the measured shifts of 27 sites. How well it ranks similar crystals hasn't been tested.", "Spin–orbit coupling is left out, which can move the gradients at and beside Au and Sn. In our tests it moved some heavy elements' by next to nothing, and Bi's in Bi₂Se₃ by over half."], "structure": {"cell": {"a": 4.764, "c": 11.777}, "sites": [["Ba", "2g", 0, 0.5, 0.2516], ["Mg", "1a", 0, 0, 0], ["Au", "1b", 0.5, 0.5, 0], ["Au", "2g", 0, 0.5, 0.6303], ["Sn", "1c", 0.5, 0.5, 0.5], ["Sn", "1d", 0, 0, 0.5], ["Sn", "2g", 0, 0.5, 0.864]], "relaxed_in": "r²SCAN", "starting_structure": "a calculated one from the Alexandria database"}, "values": {"sites": {"Sn1": {"isomer_shift_mm_per_s": 2.22, "quadrupole_splitting_mm_per_s": 1.03, "Vzz_1e21_V_per_m2": -12.4, "asymmetry": 0, "Vzz_axis": "along c"}, "Sn2": {"isomer_shift_mm_per_s": 2.24, "quadrupole_splitting_mm_per_s": 1.15, "Vzz_1e21_V_per_m2": -13.9, "asymmetry": 0, "Vzz_axis": "along c"}, "Sn3": {"isomer_shift_mm_per_s": 1.94, "quadrupole_splitting_mm_per_s": 0.96, "Vzz_1e21_V_per_m2": -11.5, "asymmetry": 0.24, "Vzz_axis": "at right angles to c"}}, "mean_isomer_shift_mm_per_s": 2.09}, "ground_state": {"method": "r²SCAN", "program": "dft", "energy_above_hull_meV_per_atom": 28, "magnetic_order": "none"}, "notes_on_the_results": {"notes": ["By Löwdin's projections, Sn1's valence shell holds 1.55 s and 2.75 p electrons, of which the p orbital along the axis of Vzz holds 1.04 electrons, and the two across it 0.86 each on average; Sn2's valence shell holds 1.55 s and 2.74 p electrons, of which the p orbital along the axis of Vzz holds 1.05 electrons, and the two across it 0.85 each on average; Sn3's valence shell holds 1.53 s and 3.36 p electrons, of which the p orbital along the axis of Vzz holds 1.23 electrons, and the two across it 1.06 each on average. These counts move charge from anions to cations, so they compare only between sites with like neighbours, and to about 0.03 electron. In our tests such counts followed large changes of a gradient, but not always those of about 10%. In a few test crystals an s electron was worth about +3.6 mm/s of shift, and a p electron −0.4."]}, "run_times": {"this_property": ["r²SCAN single point with electric field gradients, 2 runs (10 atoms): 17 s (726 k-points) and 32 s (1,440 k-points) on 16 vCPUs (AMD EPYC).", "r²SCAN single point (10 atoms, 384 k-points): 38 s on 4 vCPUs (AMD EPYC).", "Together these used 16 vCPU-minutes."]}}